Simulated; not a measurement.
{"formula": "Ca5Pt4Ag", "space_group": "P4/mmm", "property": "orbital make-up of the electronic states", "method": {"name": "r²SCAN, with Löwdin's projections of the states", "program": "our DFT code", "known_error": "In our tests on 61 crystals, our DFT code and VASP agreed within 0.05 eV on a centre and 1 point on a share nine times in ten, but another choice of orbitals often changes a share by 10 to 60% of itself, and typically moves a centre by 0.1 eV, or by 0.3 for an early metal's d and 0.7 for a metal's p."}, "notes": ["Our DFT code projects the states on free atoms' orbitals, made orthogonal by Löwdin's method, and our own script averages over energy, so counts and shares are approximate.", "A shell's centre is the mean energy of the middle 80% of its filled states, over all its element's atoms, and its marks are the means around their 10% and 90% points. Its count includes its share of the bonds, so a formally empty shell has one too.", "Energies are from the Fermi level, and states are counted down to −12 eV. A shell may have gaps between its marks, so its centre is a mean and needn't be a level. Weight in a distant band can pull a mark far out, and the centre too.", "Densities of states are of both spins, and are converged to about 5%, except beside narrow peaks and in dips. Those at the Fermi level are averaged over about 0.1 eV, so beside a steep edge they take in its tail.", "The empty d shell of Ca is projected on for the shares, and not for the counts.", "The d shell of Ca is wide enough to take in part of the neighbours' states, so its weight at the Fermi level can be too high.", "These states are calculated without spin–orbit coupling, which would split Pt 5d."], "caution": "Some of these results are doubtful; see the notes after them.", "values": {"filled_shells": {"Pt 5d": {"electrons_per_atom": 9.5, "centre_eV": -2.65, "lower_mark_eV": -3.5, "upper_mark_eV": -1.7}, "Ag 4d": {"electrons_per_atom": 9.9, "centre_eV": -5.06, "lower_mark_eV": -5.3, "upper_mark_eV": -4.7}}, "states_at_the_fermi_level_per_eV_per_atom": 0.18, "mean_states_per_eV_per_atom_in_ranges_from_the_fermi_level": {"−1.5 to 0 eV": 0.37, "−0.3 to 0 eV": 0.19, "0 to 0.3 eV": 0.23, "0 to 1.5 eV": 0.45}, "shares_at_the_fermi_level_percent": {"Ca 3d": 34, "Pt 5d": 16, "Ag 4d": 1, "the rest": 49}, "states_at_the_fermi_level_per_eV_per_atom_of_its_element": {"Ca 3d": 0.12, "Pt 5d": 0.074, "Ag 4d": 0.017}}, "structure": {"cell": {"a": 3.503, "c": 17.632}, "sites": [["Ca", "1a", 0, 0, 0], ["Ca", "2g", 0, 0, 0.1926], ["Ca", "2g", 0, 0, 0.3849], ["Pt", "2h", 0.5, 0.5, 0.097], ["Pt", "2h", 0.5, 0.5, 0.2922], ["Ag", "1d", 0.5, 0.5, 0.5]], "relaxed_in": "r²SCAN", "starting_structure": "a calculated one from the Alexandria database"}, "ground_state": {"method": "r²SCAN", "program": "our DFT code", "energy_above_hull_meV_per_atom": 42, "magnetic_order": "none"}, "notes_on_the_results": {"notes": ["Within 1.5 eV of the Fermi level the density of states, per eV and atom and averaged over about 0.1 eV, is highest (0.58) at +1.15 eV. Within 1.5 eV of the Fermi level it is lowest (0.18) at −0.10 eV.", "The rest of the states lies in shells that aren't named, such as most elements' outer s, or in no orbital, as between the atoms. At the Fermi level it is so large that the named shells are a poor description. Most metals' empty p shells aren't projected on, so their neighbours' counts and shares take in part of that weight."]}, "run_times": {"this_property": ["Our DFT code, r²SCAN single point with density of states, 2 runs (10 atoms, 300 k-points, 1,444-point k-mesh for the density of states): 17 to 20 s each on 16 vCPUs (AMD EPYC).", "Of these, the runs added for the analysis of the shells (methods run: r²SCAN) used 4.5 vCPU-minutes.", "Of these, the runs added for the analysis of the Fermi level (methods run: r²SCAN) used 5.3 vCPU-minutes.", "A calculation may also rest on runs that weren't added for it."]}}